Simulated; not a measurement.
{"formula": "YSnF7", "space_group": "P2_1/c", "property": "point defect", "of": {"defect": "S on F's site", "site": ["F", "4e", 0.0226, 0.7415, 0.9462]}, "method": {"name": "HSE06 supercell at one k-point, with the atoms held where r²SCAN left them after a search in PBEsol, and corrected for its size", "program": "VASP 6.6.1, with our DFT code for the band gap and the permittivities, and pydefect 0.10.1 for the correction"}, "notes": ["The remaining notes are on the crystal's structure and ground state.", "The gap of a halide in r²SCAN is typically 25 to 35% too narrow, by our tests."], "caution": "Some of these results are doubtful; see the notes after them.", "structure": {"cell": {"a": 8.868, "b": 5.563, "c": 11.966, "beta": 117.62}, "sites": [["Y", "4e", 0.1866, 0.2416, 0.2654], ["Sn", "4e", 0.2719, 0.7433, 0.0431], ["F", "4e", 0.0226, 0.7415, 0.9462], ["F", "4e", 0.0327, 0.5864, 0.7332], ["F", "4e", 0.2558, 0.5448, 0.1741], ["F", "4e", 0.2723, 0.0252, 0.1426], ["F", "4e", 0.2782, 0.055, 0.4553], ["F", "4e", 0.2908, 0.5492, 0.4171], ["F", "4e", 0.479, 0.2268, 0.3605]], "relaxed_in": "r²SCAN", "starting_structure": "a calculated one from the Materials Project"}, "values": {"host_band_gap_eV": 7.67, "stable_charges": [3, 2, 1, 0, -1], "further_charges_may_be_stable": true, "transition_levels": [{"charges": "+3/+2", "above_valence_band_eV": 1.91, "below_conduction_band_eV": 5.75}, {"charges": "+2/+1", "above_valence_band_eV": 2.8, "below_conduction_band_eV": 4.87}, {"charges": "+1/0", "above_valence_band_eV": 3.48, "below_conduction_band_eV": 4.19}, {"charges": "0/-1", "above_valence_band_eV": 4.99, "below_conduction_band_eV": 2.68}]}, "ground_state": {"method": "r²SCAN", "program": "our DFT code", "energy_above_hull_meV_per_atom": 0, "magnetic_order": "none"}, "notes_on_the_results": {"notes": ["Charges from +3 to −1 were calculated, in a supercell of 72 atoms whose images lie 10.5 Å apart. There, at one mean-value k-point, away from Γ, VASP relaxed 17 defect structures with PBEsol, and then, with r²SCAN, the best at each charge that the defect held. A relaxation stops, often at its first step in the second functional, once it is predicted to gain under 4 meV more in the first or 8 meV in the second, and that gain is counted. One that runs out of steps may have up to 50 meV left. The size correction (after Kumagai and Oba) uses a static permittivity of 5.8 to 6.6 by axis. Of three sites it is on the one that is lowest at a charge of −1, by 0.15 and 0.24 eV in PBEsol. Its other charges were started only there, and on another site its levels may differ. Of the seven sites that F has, only three were calculated.", "VASP then ran HSE06 on five of the defect's structures and on the perfect cell, with the atoms held. Those are the states that were stable in r²SCAN or might become so, and the hybrid hasn't tested any other charge. The valence-band top is the perfect cell's highest level, moved by r²SCAN's step from its k-point to the true top, and the gap of 7.7 eV is HSE06's by our DFT code. These values leave out spin–orbit coupling, which hardly changes the ground state's gap.", "As the Fermi level rises through the gap, the defect's charge goes from +3 to +2, then +1, then 0, then −1. (+3/+2) lies 1.91 eV above the valence-band top and 5.75 eV below the conduction-band bottom. (+2/+1) lies 2.80 eV above the valence-band top and 4.87 eV below the conduction-band bottom. (+1/0) lies 3.48 eV above the valence-band top and 4.19 eV below the conduction-band bottom. (0/−1) lies 4.99 eV above the valence-band top and 2.68 eV below the conduction-band bottom.", "Counting from the valence-band top, the study from r²SCAN's energies, in the same gap, has (+3/+2) at 1.75 eV; (+2/+1) at 2.84 eV; (+1/0) at 3.23 eV; (0/−1) at 4.96 eV.", "At a charge of −1, it has 1 Sn at 2.28 Å and 1 Y at 2.70 Å, where F had 1 Sn at 1.96 Å and 1 Y at 2.35 Å, and lies 0.7 Å off the site. At a charge of 0, with one unpaired electron and 84% of the atoms' spin on one S, it has 1 Sn at 2.35 Å, 3 F at 2.73 to 2.82 Å and 1 Y at 2.82 Å, where F had 1 Sn at 1.96 Å, 1 Y at 2.35 Å and 2 F at 2.66 to 2.72 Å, and lies 0.7 Å off the site. At a charge of +1, it has 1 F at 1.75 Å, where F had 1 Sn at 1.96 Å and 1 Y at 2.35 Å (of which 1 Y is now 2.95 Å away and 1 Sn is now 2.45 Å away), and lies 0.8 Å off the site, and one F atom has moved 0.9 Å towards the defect's site. At a charge of +2, with one unpaired electron and 74% of the atoms' spin on one S, it has 1 F at 1.63 Å, where F had 1 Sn at 1.96 Å and 1 Y at 2.35 Å (of which 1 Y is now 2.91 Å away and 1 Sn is now 2.47 Å away), and lies 0.5 Å off the site, and one F atom has moved 1.7 Å towards the defect's site. At a charge of +3, it has 2 F at 1.60 to 1.71 Å, where F had 1 Sn at 1.96 Å and 1 Y at 2.35 Å (of which 1 Y is now 3.46 Å away and 1 Sn is now 2.59 Å away), and lies 1.1 Å off the site, and 2 F atoms have moved 1.0 to 1.1 Å towards the defect's site.", "At a charge of +2, HSE06 leaves a force of 0.9 eV/Å, net of any in the perfect cell, on an atom, so that state might gain up to some tenths of an eV by relaxing.", "At a charge of +3 at least one starting structure didn't settle, or rearranged the whole cell, and is left out.", "No charge more positive than +3 was calculated, though it may reach one, so a level may be missing. Only the nearest neighbours are listed, so longer bonds may be left out.", "In the study in r²SCAN, the last hole at a charge of +3 is bound hardly more deeply, if at all, than one that traps itself in the perfect crystal, which gains 1.95 eV with its self-interaction avoided. So it may belong or pass to the host, and that charge may not be stable. HSE06 often makes so wide a gap too narrow, by a few tenths of an eV or, in the widest, by over 2 eV, so levels may lie further from one edge or both than is given, and one just inside the true gap may be missed."], "on_the_method": {"known_error": "Only two deep acceptors' levels were checked, which were 0.06 and 0.13 eV deeper than measured."}}, "run_times": {"this_property": ["Our DFT code, r²SCAN single point (36 atoms, 24 k-points): 19 s on 4 vCPUs (Intel Xeon).", "Our DFT code, HSE06 single point (36 atoms, 12 k-points): 1.7 min on 16 vCPUs (Intel Xeon).", "Our DFT code, r²SCAN single point with band energies (36 atoms, 48 k-points, bands at 4 k-points): 18 s on 16 vCPUs (Intel Xeon).", "Our DFT code, r²SCAN DFPT Γ-point phonons, permittivity and Born charges with their ground state (36 atoms, 24 k-points, further k-points of its own for the field's response): 2.0 min on 16 vCPUs (AMD EPYC).", "pydefect, finite-size charge corrections, 22 runs: 2 to 3 s each on 4 vCPUs (AMD EPYC), summing to 56 s.", "Its runs, timed or not, include those on the perfect crystal, and the semilocal search for the defect's structures."]}}